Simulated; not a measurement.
{"material": "amorphous Si₅₀Sr₂₈Al₂₂ oxynitride with 23% N", "family": "silicate glasses and oxynitrides", "design": {"base": "Si", "second": "Al", "second_percent": 22, "third": "Sr", "third_percent": 28, "fourth": null, "fourth_percent": 0, "nitrogen": 23}, "nominal_atomic_percent": {"Al": 9.0, "N": 13.59, "O": 45.49, "Si": 20.46, "Sr": 11.46}, "method": "One cell of this glass, which learned potentials quenched from the melt and DFT then relaxed. One cell's values scatter about the glass's. Springs kept the hot anions from pairing. So fast a quench leaves more disorder than a real glass has, and the composition may really crystallise or unmix. VASP then calculated the cells in r²SCAN+rVV10 at one k-point, without spin. A cell counts as relaxed if no force is over 0.15 eV/Å. A learned potential proposes how the ions follow a strain or a field, and directions in which it slides are pinned. That can leave one cell's modulus a fifth too high. The moduli are Voigt's averages, an upper bound. Neighbours are counted within 1.32 times the cation's usual distance to its three nearest anions, and their means are over the cations. The mean bond length averages each kind of bond's median. The formation energy is from the elements' crystals and molecules, whose runs had their own cutoff and k-meshes, with no correction. The electrons' responses are plain r²SCAN's. The spectrum is of independent electrons on a finer mesh, with the empty bands raised by HSE06's shift. Tauc's line is fitted where α is 30,000 to 200,000 per cm, and no gap is given where it ends well below the cells' lowest transitions. The index is at 633 nm, from ε∞ in a finite field, with that spectrum's dispersion.", "check_against_measurements": {"summary": "Against measurements on dense films and bulk glasses of oxides and oxynitrides, this method's mean error, and its root-mean-square error in a change, were: density 1% low and 5% (45 cases); Young's modulus 18% low and 21% (29 cases); index 1% high and 3% (34 cases); dielectric constant κ 3% low and 37% (76 cases); Tauc gap 13% low and 23% (31 cases, and 1 with no value). Over amorphous materials of all sorts, they were 1% high and 2% for 50 bond lengths, and 1% high and 13% for 53 coordination numbers. No formation energy or thermal conductivity was compared.", "properties": {"density": {"bar": "met", "least_change_taken_as_resolved": "12%"}, "Young's modulus": {"bar": "missed, with an error in a change of 21% (23% among films), against a bar of 11% and 64% for predicting no change", "least_change_taken_as_resolved": "26%"}, "refractive index": {"bar": "missed, with an error in a change of 4.1% among films, against a bar of 3.5% and 19% for predicting no change", "least_change_taken_as_resolved": "7%"}, "dielectric constant κ": {"bar": "missed, with an error in a change of 37% (45% among films), against a bar of 15% and 90% for predicting no change", "least_change_taken_as_resolved": "45%"}, "Tauc gap": {"bar": "missed, with an error in a change of 23%, against a bar of 9% and 39% for predicting no change", "least_change_taken_as_resolved": "26%"}, "mean bond length": {"bar": "missed, with an error in a change of 2.7% among films, against a bar of 2% and 22% for predicting no change", "least_change_taken_as_resolved": "4%"}, "mean coordination number": {"bar": "missed, with an error in a change of 13% (15% among films), against a bar of 10% and 69% for predicting no change", "least_change_taken_as_resolved": "17%"}}}, "atoms_in_the_cell": {"Al": 9, "N": 13, "O": 45, "Si": 20, "Sr": 11}, "density_g_per_cm3": 3.276, "youngs_modulus_gpa": 82.611, "mean_coordination": 4.8, "mean_bond_length_angstrom": 2.056, "formation_energy_ev_per_atom": -2.693, "static_dielectric_constant": 9.22, "refractive_index": 1.699, "tauc_gap_ev": 5.198, "bulk_modulus_gpa": 59.68, "shear_modulus_gpa": 32.542, "electronic_dielectric_constant": 2.831, "hse06_gap_between_levels_at_gamma_ev": 4.128, "failures": [], "structure_from_the_learned_potential": {"cubic_cell_side_angstrom": 11.096, "positions_angstrom": {"Al": [[6.722, 9.172, 8.09], [2.461, 5.71, 7.5], [5.6, 1.14, 7.613], [0.932, 7.988, 6.672], [4.877, 5.005, 7.115], [5.128, 1.221, 1.518], [1.203, 0.856, 1.85], [8.164, 8.688, 2.48], [9.545, 2.769, 6.297]], "N": [[0.26, 2.33, 1.99], [9.358, 1.328, 7.565], [5.603, 1.94, 5.876], [7.315, 1.318, 1.576], [7.835, 3.635, 6.261], [5.082, 0.687, 3.346], [7.766, 9.455, 0.856], [8.329, 0.424, 10.212], [4.837, 8.056, 5.153], [3.006, 0.691, 1.907], [7.393, 8.343, 6.396], [6.806, 2.199, 8.579], [6.552, 3.326, 3.545]], "O": [[0.607, 8.066, 8.484], [0.184, 4.6, 3.4], [6.03, 10.492, 5.528], [5.71, 7.691, 1.076], [8.705, 8.811, 8.408], [10.102, 7.555, 6.394], [6.244, 4.844, 8.19], [2.996, 2.488, 4.174], [7.661, 1.063, 4.279], [4.669, 5.146, 2.585], [1.029, 8.321, 2.276], [10.687, 3.835, 7.202], [10.48, 2.506, 4.841], [3.315, 4.212, 7.269], [2.026, 5.923, 9.216], [0.504, 7.281, 10.975], [9.022, 3.041, 2.844], [0.672, 0.431, 6.093], [5.436, 4.7, 5.505], [4.086, 6.58, 7.354], [6.455, 8.312, 9.648], [8.374, 6.842, 2.504], [1.468, 6.318, 6.206], [2.264, 6.157, 1.52], [4.999, 2.964, 1.194], [7.936, 6.865, 11.055], [2.615, 8.659, 6.992], [10.51, 5.782, 9.063], [0.341, 10.807, 8.525], [6.899, 4.867, 1.339], [0.9, 8.976, 5.147], [0.251, 10.547, 1.06], [8.66, 4.102, 8.877], [11.036, 3.313, 9.879], [3.989, 0.807, 8.086], [9.738, 10.101, 6.384], [6.889, 10.927, 7.98], [0.63, 10.819, 3.421], [2.911, 8.416, 0.288], [2.787, 11.036, 4.685], [6.923, 8.814, 3.692], [9.53, 4.983, 0.841], [9.787, 9.091, 2.949], [5.589, 11.019, 0.356], [4.976, 9.043, 7.738]], "Si": [[1.257, 10.525, 4.941], [10.563, 0.14, 7.256], [10.636, 3.07, 3.327], [0.07, 9.656, 2.396], [6.075, 0.774, 4.713], [0.654, 6.776, 9.409], [9.029, 8.717, 6.788], [3.412, 1.063, 3.534], [4.125, 8.155, 6.689], [8.257, 5.815, 1.2], [6.889, 8.187, 0.094], [10.341, 4.133, 8.731], [7.356, 3.616, 7.937], [7.996, 0.947, 8.636], [1.74, 7.579, 0.971], [6.297, 8.937, 5.215], [5.73, 3.994, 2.19], [7.715, 2.092, 3.004], [6.4, 3.355, 5.299], [7.283, 0.033, 0.426]], "Sr": [[2.939, 10.036, 9.058], [6.279, 6.352, 3.904], [8.103, 6.486, 8.614], [10.657, 6.814, 4.116], [4.323, 6.033, 0.172], [0.742, 4.414, 0.762], [10.096, 9.694, 10.177], [2.622, 1.991, 6.599], [2.674, 4.792, 3.989], [9.193, 2.568, 0.284], [4.391, 9.425, 2.205]]}}, "structure_relaxed_by_dft": {"cubic_cell_side_angstrom": 11.061, "positions_angstrom": {"Al": [[6.656, 9.147, 8.063], [2.463, 5.709, 7.479], [5.544, 1.163, 7.577], [0.875, 7.942, 6.638], [4.884, 5.013, 7.071], [4.827, 1.163, 1.496], [1.174, 0.867, 1.857], [8.132, 8.665, 2.45], [9.547, 2.756, 6.269]], "N": [[0.289, 2.367, 1.986], [9.306, 1.324, 7.523], [5.6, 1.96, 5.852], [7.608, 1.22, 1.63], [7.851, 3.653, 6.232], [5.055, 0.701, 3.335], [7.747, 9.404, 0.815], [8.285, 0.417, 10.158], [4.782, 8.04, 5.067], [2.98, 0.699, 1.933], [7.333, 8.312, 6.362], [6.768, 2.21, 8.537], [6.568, 3.291, 3.522]], "O": [[0.581, 8.063, 8.453], [0.248, 4.62, 3.405], [5.981, 10.459, 5.487], [5.692, 7.651, 1.115], [8.624, 8.799, 8.389], [10.025, 7.503, 6.398], [6.25, 4.849, 8.148], [2.899, 2.422, 4.253], [7.667, 1.073, 4.327], [4.638, 5.039, 2.544], [1.041, 8.333, 2.273], [10.724, 3.785, 7.187], [10.536, 2.494, 4.848], [3.323, 4.214, 7.239], [2.055, 5.945, 9.201], [0.507, 7.283, 10.955], [9.033, 3.118, 2.927], [0.666, 0.386, 6.086], [5.449, 4.708, 5.461], [4.071, 6.577, 7.281], [6.36, 8.276, 9.614], [8.356, 6.814, 2.469], [1.437, 6.281, 6.203], [2.321, 6.201, 1.508], [5.064, 2.868, 1.143], [7.879, 6.823, 10.986], [2.558, 8.641, 6.917], [10.504, 5.759, 9.04], [0.313, 10.786, 8.523], [6.881, 4.837, 1.315], [0.83, 8.908, 5.098], [0.227, 10.543, 1.056], [8.678, 4.065, 8.839], [0.034, 3.3, 9.846], [3.922, 0.841, 8.046], [9.689, 10.052, 6.365], [6.819, 10.904, 7.944], [0.616, 10.813, 3.42], [2.905, 8.482, 0.27], [2.791, 10.896, 4.669], [6.888, 8.791, 3.652], [9.524, 4.961, 0.805], [9.742, 9.067, 2.941], [5.599, 11.031, 0.431], [4.921, 9.033, 7.664]], "Si": [[1.241, 10.451, 4.93], [10.502, 0.131, 7.24], [10.652, 3.095, 3.337], [0.056, 9.645, 2.397], [6.065, 0.79, 4.698], [0.664, 6.779, 9.388], [8.956, 8.682, 6.769], [3.387, 1.03, 3.598], [4.074, 8.146, 6.61], [8.238, 5.78, 1.163], [6.84, 8.156, 0.083], [10.358, 4.11, 8.711], [7.357, 3.61, 7.906], [7.941, 0.944, 8.598], [1.762, 7.611, 0.962], [6.252, 8.906, 5.176], [5.742, 3.914, 2.159], [7.783, 2.071, 3.02], [6.415, 3.356, 5.266], [7.295, 0.049, 0.464]], "Sr": [[2.902, 9.994, 9.003], [6.248, 6.32, 3.807], [8.113, 6.456, 8.569], [10.555, 6.771, 4.099], [4.341, 5.997, 0.147], [0.78, 4.455, 0.777], [10.038, 9.653, 10.159], [2.443, 2.049, 6.683], [2.688, 4.768, 4.029], [9.264, 2.507, 0.284], [4.372, 9.324, 2.338]]}}, "run_times": ["melt and quench on the learned potential PET-MAD-S 1.6 (with VASP's single points, to correct its pressure), 6 runs (98 to 100 atoms): 6,615 to 7,446 s each on 4 vCPUs (AMD EPYC).", "r²SCAN+rVV10 relaxation in VASP, 6 runs (98 to 100 atoms): 371 to 1,122 s each on 16 vCPUs (AMD EPYC, Intel Xeon).", "r²SCAN response to a field in VASP, 4 runs (98 to 100 atoms): 1,337 to 1,668 s each on 16 vCPUs (AMD EPYC).", "r²SCAN+rVV10 force constants in VASP, 4 runs (98 to 100 atoms): 416 to 1,043 s each on 16 vCPUs (AMD EPYC, Intel Xeon).", "r²SCAN+rVV10 elastic constants in VASP, 6 runs (98 to 100 atoms): 878 to 1,332 s each on 16 vCPUs (AMD EPYC, Intel Xeon).", "HSE06 levels in VASP, 4 runs (98 to 100 atoms): 133 to 202 s each on 16 vCPUs (AMD EPYC, Intel Xeon).", "r²SCAN optical spectrum in VASP, 4 runs (98 to 100 atoms): 467 to 798 s each on 16 vCPUs (AMD EPYC)."]}